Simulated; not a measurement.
{"formula": "C12H11NO2", "space_group": "P-1", "property": "relaxed structure and formation energy", "method": {"name": "r²SCAN+rVV10", "program": "dft", "known_error": "On molecular and organic crystals with hydrogen in our tests, none with a Hubbard U, it put 14 formation energies 0.1 eV per atom below their measured enthalpies, and made volumes 5% too small, on average. Its competing phases and elements may have used any of our builds. Put on one zero, their energies agreed within 0.13 meV per atom in nine of ten, but about one magnetic run in fifty ended in another state."}, "notes": ["The hull is built from a list of measured and predicted phases of these elements, in the same method. Most of those were relaxed by a learned potential and then loosely by DFT, which in a few left the potential's cell as it was.", "The formation energy leaves out zero-point energy, which matters with so much hydrogen.", "The cohesive energy is relative to free atoms, and not to free molecules.", "An organic compound can lie far above the hull and still keep, since its bonds change only over high barriers.", "The groups are judged by their atoms' distances, and leave out bonds to metals.", "A label such as C1 counts that element's sites, in the structure's order.", "The formation energy is relative to graphite, H₂ molecules, O₂ molecules and N₂ molecules.", "Our list of phases has no other structure of this formula, so none was compared.", "In a crystal of molecules, the gap in r²SCAN+rVV10 was typically 35 to 45% narrower than by G₀W₀ in our tests."], "values": {"formation_energy_eV_per_atom": -0.13, "energy_above_hull_meV_per_atom": 225, "cohesive_energy_eV_per_atom": 5.08, "band_gap_eV": 2.63, "gap_is_direct": false, "least_direct_gap_eV": 2.73, "density_g_per_cm3": 1.38, "volume_Å3_per_atom": 9.33, "magnetic_order": "none", "covalent_groups_of_non_metals_per_formula_unit": {"C12H11NO2": 1}, "dimensions_of_bonding": 0, "is_polar": false, "nearest_neighbours_Å": {"C–H": 1.08, "C–N": 1.16, "C–O": 1.21, "C–C": 1.36}, "neighbours": {"C1, C2, C3, C5, C7 and C8": "1 H at 1.08 to 1.09 Å and 2 C at 1.36 to 1.44 Å (C–C–C 120 to 131°)", "C4 and C10": "3 C at 1.36 to 1.49 Å", "C6": "3 H at 1.09 Å and 1 C at 1.51 Å", "C9": "2 O at 1.21 and 1.34 Å (125° apart) and 1 C at 1.49 Å", "C11": "2 H at 1.09 Å (110° apart), 1 O at 1.46 Å and 1 C at 1.51 Å (O–C–C 111°)", "C12": "1 N at 1.16 Å and 1 C at 1.42 Å (N–C–C 179°)", "H1, H2, H3, H4, H5, H6, H7, H8, H9, H10 and H11": "1 C at 1.08 to 1.09 Å", "O1": "1 C at 1.21 Å", "O2": "2 C at 1.34 and 1.46 Å (116° apart)", "N": "1 C at 1.16 Å"}, "lowest_mixture_of_other_formulas": [{"formula": "C", "share_of_atoms": 0.423}, {"formula": "NH3·H2O", "space_group": "Pbca", "share_of_atoms": 0.269, "formation_energy_eV_per_atom": -0.675}, {"formula": "CH4", "space_group": "I-43m", "share_of_atoms": 0.192, "formation_energy_eV_per_atom": -0.258, "structure_is_from": "the Materials Project"}, {"formula": "H2O", "space_group": "R-3", "share_of_atoms": 0.115, "formation_energy_eV_per_atom": -1.067, "structure_is_from": "the Materials Project"}], "energy_above_that_mixture_meV_per_atom": 225}, "measured": ["Measured at 100 K: a = 7.440 Å, b = 7.537 Å, c = 10.882 Å, α = 100.82°, β = 96.70° and γ = 113.46° (Jain et al., New Journal of Chemistry, 2019; COD 7057945). The relaxed volume is 9.7% smaller. In the measured cell, the relaxed fractional coordinates put every atom but H within 0.22 Å of its measured place, and every H within 0.36 Å. A measured place of H is often rough, above all where it was found with X-rays, which hardly see H and put it too near the atom that it is bonded to.", "Measured: volume 9.49 Å³/atom (293 K, diffraction)."], "structure": {"cell": {"a": 7.018, "b": 7.445, "c": 10.703, "alpha": 103.54, "beta": 95.48, "gamma": 114.02}, "sites": [["C", "2i", 0.0267, 0.4615, 0.1952], ["C", "2i", 0.0533, 0.3666, 0.288], ["C", "2i", 0.1223, 0.6755, 0.2282], ["C", "2i", 0.1767, 0.4839, 0.4155], ["C", "2i", 0.1998, 0.3705, 0.5035], ["C", "2i", 0.2269, 0.1569, 0.9495], ["C", "2i", 0.2376, 0.7938, 0.3558], ["C", "2i", 0.2648, 0.7001, 0.4488], ["C", "2i", 0.3083, 0.2801, 0.6945], ["C", "2i", 0.3175, 0.4373, 0.628], ["C", "2i", 0.4236, 0.2283, 0.8925], ["C", "2i", 0.4486, 0.6463, 0.7005], ["H", "2i", -0.0216, 0.2002, 0.2643], ["H", "2i", 0.0693, 0.6317, 0.9027], ["H", "2i", 0.0819, 0.0774, 0.8724], ["H", "2i", 0.1095, 0.2037, 0.4648], ["H", "2i", 0.1056, 0.7521, 0.1563], ["H", "2i", 0.2214, 0.2867, 0.0193], ["H", "2i", 0.233, 0.0516, 0.0038], ["H", "2i", 0.304, 0.9601, 0.3824], ["H", "2i", 0.3503, 0.7953, 0.5479], ["H", "2i", 0.4395, 0.1004, 0.8281], ["H", "2i", 0.4327, 0.6796, 0.0298], ["O", "2i", 0.2103, 0.0956, 0.6424], ["O", "2i", 0.4214, 0.3685, 0.8184], ["N", "2i", 0.441, 0.1837, 0.2389]], "relaxed_in": "r²SCAN+rVV10", "before_relaxation": {"source": "a measured one from the Crystallography Open Database", "space_group": "P-1", "cell": {"a": 7.44, "b": 7.537, "c": 10.882, "alpha": 100.82, "beta": 96.7, "gamma": 113.46}, "sites": [["C", "2i", 0.0472, 0.4765, 0.2046], ["C", "2i", 0.0698, 0.379, 0.2962], ["C", "2i", 0.1374, 0.6812, 0.2338], ["C", "2i", 0.1831, 0.4849, 0.4183], ["C", "2i", 0.2002, 0.3688, 0.5079], ["C", "2i", 0.2322, 0.1543, 0.9502], ["C", "2i", 0.244, 0.7888, 0.3542], ["C", "2i", 0.2675, 0.6925, 0.4465], ["C", "2i", 0.294, 0.2696, 0.6967], ["C", "2i", 0.3054, 0.4253, 0.6276], ["C", "2i", 0.4066, 0.213, 0.8935], ["C", "2i", 0.4314, 0.6279, 0.6964], ["H", "2i", 0.008, 0.2399, 0.2758], ["H", "2i", 0.0292, 0.5966, 0.877], ["H", "2i", 0.113, 0.087, 0.8837], ["H", "2i", 0.1248, 0.2313, 0.4762], ["H", "2i", 0.1257, 0.7469, 0.1712], ["H", "2i", 0.2306, 0.2711, 0.0026], ["H", "2i", 0.2372, 0.066, 0.002], ["H", "2i", 0.3014, 0.9278, 0.3743], ["H", "2i", 0.3405, 0.7674, 0.5286], ["H", "2i", 0.4088, 0.0959, 0.8398], ["H", "2i", 0.4721, 0.7214, 0.0399], ["O", "2i", 0.203, 0.0938, 0.6494], ["O", "2i", 0.3966, 0.3506, 0.8165], ["N", "2i", 0.4659, 0.2112, 0.2483]]}}, "notes_on_the_results": {"notes": ["DFT reaches this structure both by itself and after a learned potential has taken the relaxation's first steps. No distortion of lower symmetry was looked for, except any that an order of spins or orbitals brings, so the crystal may be unstable against one.", "Its volume ends 10% smaller than in the measured structure from which it began. The calculation leaves out thermal and zero-point expansion.", "The strongest bonds, judged by their lengths, form separate C₁₂H₁₁O₂N groups, and the shortest contact between those is H–H at 2.08 Å. Between atoms other than H it is C–C at 3.20 Å.", "No moments survive from a start with parallel spins.", "The band gap is indirect, from the zone-boundary point k = (0.5, −0.5, 0.5) to the zone-boundary point k = (0, 0, 0.5). The least direct gap lies at the zone-boundary point k = (0.5, 0, 0). Here k is in the reciprocal axes of the conventional cell."]}, "run_times": {"relaxation_and_ground_state": ["The learned potential PET-MAD, first guess at the structure, which DFT may not use (52 atoms): 43 s on 4 vCPUs (AMD EPYC).", "r²SCAN+rVV10 single point, 2 runs (52 atoms, 18 k-points, spin-polarised): 12 to 23 s each on 16 vCPUs (Intel Xeon).", "r²SCAN+rVV10 relaxation, 5 runs (52 atoms): from 13 s (24 k-points, 2 steps) to 46 s (18 k-points, 15 steps) on 16 vCPUs (Intel Xeon), summing to 2.5 min.", "r²SCAN+rVV10 single point with band energies, 2 runs (52 atoms, 24 k-points): 20 s (bands at 67 k-points) and 24 s (bands at 92 k-points) on 16 vCPUs (Intel Xeon).", "Together these used 64 vCPU-minutes."]}}